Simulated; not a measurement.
{"formula": "HfSnO4", "space_group": "Cmmm", "property": "point defect", "of": {"defect": "Mn on Hf's site"}, "method": {"name": "r²SCAN supercell at one k-point, searched from several starting structures in PBEsol, relaxed in VASP, given its energies by single points in our DFT code, corrected for its size, and set against HSE06's band edges", "program": "VASP 6.6.1 for the supercells' structures, with our DFT code for their energies, our DFT code for the band edges and the permittivity, and pydefect 0.10.1 for the correction", "known_error": "Twenty-nine levels of Ti to Cu, nearly all in tetrahedral semiconductors, were 0.2 eV from measured ones on average, but both in gaps of over 3.5 eV were 0.8 too high; formation energies were 0.5 eV off for Schottky and Frenkel pairs, nearly all in halides, and a like calculation of neutral oxygen vacancies was 0.8 eV off. All those tests but the oxygen vacancies' had VASP's energies for the supercells, and not our DFT code's. The cells weren't relaxed again in our DFT code, which would usually change the energies only slightly. A capture's relaxation and emission peak are more sensitive to that."}, "notes": ["Charges from +3 to −3 were calculated, in a supercell of 72 atoms whose images lie 9.6 Å apart. There, at one mean-value k-point, away from Γ, VASP relaxed 38 defect structures with PBEsol, and then, with r²SCAN, the best at each charge that the defect held. A relaxation stops, often at its first step in the second functional, once it is predicted to gain under 4 meV more in the first or 8 meV in the second, and that gain is counted. One that runs out of steps may have up to 50 meV left. The size correction (after Kumagai and Oba) uses a static permittivity of 14.2 to 17.7 by axis.", "The remaining notes are on the crystal's structure and ground state.", "The gap in r²SCAN is typically 20 to 30% too narrow, by our tests."], "caution": "Some of these results are doubtful; see the notes after them.", "values": {"host_band_gap_eV": 4.12, "stable_charges": [0, -1, -2], "further_charges_may_be_stable": true, "transition_levels": [{"charges": "0/-1", "above_valence_band_eV": 2.76, "below_conduction_band_eV": 1.36}, {"charges": "-1/-2", "above_valence_band_eV": 3.43, "below_conduction_band_eV": 0.69}], "formation_energy_with_fermi_level_at_valence_band_top_eV": {"+3": 0.78, "+1": 0.75, "0": 0.63, "-1": 3.39, "-2": 6.81}, "formation_energy_with_fermi_level_in_mid_gap_eV": 0.63, "growth_for_these_energies": {"favours_the_defect": "most", "chemical_potentials_from_elements_at_0_K_eV": {"Mn": -3.84, "Hf": -9.21}, "in_equilibrium_with": ["the phases into which the crystal would decompose, in its place", "solid HfO₂ from the Materials Project", "solid SnO₂ from the Materials Project", "solid MnSnO₄ from our own calculations"]}, "unpaired_electrons": {"0": 3, "-1": 4, "-2": 5}, "capture_of_a_carrier": {"charge_before": -1, "captures": "hole", "zero_phonon_line_eV": 2.76, "relaxation_energy_eV": 0.91, "mean_phonon_energy_meV": 68, "huang_rhys_factor": 13.4, "classical_barrier_to_nonradiative_capture_eV": 0.93, "emission_peak_if_radiative_eV": 1.84, "emission_width_at_300_K_eV": 0.63}}, "structure": {"cell": {"a": 6.779, "b": 6.831, "c": 3.201}, "sites": [["Hf", "2a", 0, 0, 0], ["Sn", "2c", 0.5, 0, 0.5], ["O", "4h", 0.1957, 0, 0.5], ["O", "4i", 0, 0.3062, 0]], "relaxed_in": "r²SCAN", "starting_structure": "a calculated one, made by putting other elements into a structure from the Materials Project or the Crystallography Open Database and relaxing it with the learned potential PET-OMat"}, "ground_state": {"method": "r²SCAN", "program": "our DFT code", "energy_above_hull_meV_per_atom": 26, "magnetic_order": "none"}, "notes_on_the_results": {"notes": ["Aligned by the mean electrostatic potential, HSE06's valence-band top lies 0.79 eV below r²SCAN's, and its conduction-band bottom 0.29 eV above r²SCAN's, whose gap is 3.04 eV with the supercell's settings. These values leave out spin–orbit coupling, which hardly changes the ground state's gap. Unless it is said below, a deep level stays put while those edges move, so its depth changes by that edge's shift.", "The formation energies and levels are from single points in our DFT code with r²SCAN, at the same k-point, on the structures that VASP relaxed: the perfect cell's and the defect's at charges of +3, +2, +1, 0, −1 and −2. The elements' energies are our DFT code's too, as the chemical potentials are. The structures, the spins, the orbitals that decide which states count and the relaxation that follows a capture are VASP's. So are r²SCAN's own gap and band edges above, and the energy by which the perfect crystal traps a carrier, which therefore compares only roughly with the energies here. Any other structure's energy is VASP's, plus the two codes' difference at the nearest of those charges.", "No positive state was found to be stable in the gap (though the crossing (+1/0) lies only 0.12 eV inside the valence band).", "At a charge of 0, with three unpaired electrons and 96% of the atoms' spin on one Mn, it has 6 O at 1.94 to 1.97 Å, where Hf had 6 O at 2.08 Å. At a charge of −1, with four unpaired electrons and 94% of the atoms' spin on one Mn, it has 6 O at 2.00 to 2.12 Å, where Hf had 6 O at 2.08 Å. At a charge of −2, with five unpaired electrons and 94% of the atoms' spin on one Mn, it has 6 O at 2.12 to 2.18 Å, where Hf had 6 O at 2.08 Å.", "These energies put the crystal 26 meV per atom above its competing phases of other formulas, which is within the functional's error, so it is taken as level with them, which narrows the chemical potentials' range or fixes them.", "At a charge of −1 the defect can capture a hole from the valence-band top, which frees 2.76 eV. The atoms then move, by 1.4 amu^½ Å in mass-weighted distance, and give 0.91 eV to phonons, so the emission peaks at 1.84 eV. Of that relaxation, 0.34 eV is the correction for the cell's size, mostly for the ions' polarisation beyond it. The motion and its forces are only those within the cell. By the forces that set off that motion, the phonons' mean energy is 68 meV, and so the Huang–Rhys factor is 13. That makes the band 0.59 eV wide at half its height in the cold, and 0.63 eV at 300 K. The two states' parabolas cross 0.93 eV up, which is the classical barrier to capture without light. Any error in HSE06's gap passes into these energies. Stiff modes rule the phonons' mean energy, so the Huang–Rhys factor is a lower bound. This isn't the light of a transition within Mn's own d or f shells, which wasn't calculated. The hole is taken from its band's edge, though by this method it first traps itself in this crystal, by 0.29 eV, which would lower the zero-phonon line by as much. In our tests in GaN, this method's emission peaks were 0.15 to 0.9 eV too low.", "Where Mn has a partly filled d or f shell, its levels are less sure, since r²SCAN misplaces such a shell. At a charge of +3 a state with two unpaired electrons lay lowest in PBEsol, but had some of its charge in a band. So the one that was kept, with no unpaired electrons, may be an excited state, and that charge more stable than it seems. At a charge of +1 the defect misses being stable only because an empty level with a wide orbital is taken to move with the valence-band top. If that level is really the defect's own, the defect may turn positive in the gap after all.", "These further numbers aren't settled. A state at a charge of +2 isn't counted, since a carrier is too loosely held for this method to be trusted on its energy. If it is counted, then by r²SCAN's own states, at +3, +2, +1, 0, −1, −2 and −3, (+2/0) lies 0.06 eV above the valence-band top. A carrier in a wide orbital is counted from its band edge there, and moves with it from r²SCAN to HSE06. The energy of so spread a hole depends on the cell. At its one k-point, the perfect crystal's highest filled level lies 0.16 eV below the valence-band top.", "O₂ is taken as no richer than at 1000 K and 1 bar, and all else is at 0 K. With the Fermi level less than 0.73 eV below the conduction-band bottom its energy is below zero, so it would form until it had pushed the Fermi level back.", "At a charge of +1, where it isn't stable, the last carriers may be the band's own, which only so small a cell holds near the defect. Only the nearest neighbours are listed, so longer bonds may be left out. HSE06 often makes so wide a gap too narrow, by a few tenths of an eV or, in the widest, by over 2 eV, so levels may lie further from one edge or both than is given, and one just inside the true gap may be missed. The edges' error also passes into the formation energies of charged states, and of those with a shallow or localised carrier."]}, "run_times": {"this_property": ["Our DFT code, r²SCAN single point, 8 runs: from 15 s (6 atoms, 128 k-points) to 2.3 min (72 atoms, 1 k-point, spin-polarised, charged cell) on 4 vCPUs, summing to 9.7 min.", "Our DFT code, HSE06 single point (6 atoms, 64 k-points): 5 s on 16 vCPUs (AMD EPYC).", "Our DFT code, r²SCAN single point with band energies (6 atoms, 250 k-points, bands at 4 k-points): 7 s on 4 vCPUs (Intel Xeon Platinum 8488C).", "Our DFT code, r²SCAN DFPT Γ-point phonons, permittivity and Born charges with their ground state (6 atoms, 128 k-points, further k-points of its own for the field's response): 26 s on 4 vCPUs (Intel Xeon 6975P-C).", "pydefect, finite-size charge corrections, 45 runs: 2 to 3 s each on 4 vCPUs, summing to 1.9 min.", "Its runs, timed or not, include those on the perfect crystal, and any on an element, but not those behind its hull of competing phases."]}}